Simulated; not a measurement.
{"formula": "Na2ZnInF8", "space_group": "P2/m", "property": "Bader charges", "method": {"name": "r²SCAN, with Bader's analysis of the density", "program": "our DFT code", "known_error": "In our tests on over 100 crystals, our DFT code's and VASP's mean charges of an element differed by 0.01 e in the median, and by about 0.3 e at most, in perchlorates, where our DFT code's match a calculation with all the electrons."}, "notes": ["Sites are numbered by element in the order of the structure's list, and are given only where an element's atoms differ by 0.05 e or more.", "A Bader charge is not an oxidation state: in a salt it's usually smaller, and in an alloy it also counts how the atoms share the space.", "Our own script averages the atoms' charges, and gives any maximum of the density on a bond between two like atoms of a non-metal or metalloid to those atoms.", "The remaining notes are on the crystal's structure and ground state.", "r²SCAN can choose the wrong magnetic order, or give one to a crystal that really has none."], "caution": "The crystal's structure or ground state is in some doubt; see the notes after the results.", "values": {"mean_charges_e": {"Na": 0.91, "Zn": 1.74, "In": 2.2, "F": -0.72}, "charges_of_unlike_sites_e": {"F1": -0.63, "F2": -0.78, "F3": -0.73}, "mean_basin_volumes_Å3": {"Na": 7.8, "Zn": 7.6, "In": 11.7, "F": 15.7}}, "structure": {"cell": {"a": 4.978, "b": 6.491, "c": 4.976, "beta": 91.82}, "sites": [["Na", "2i", 0, 0.2448, 0], ["Zn", "1g", 0.5, 0, 0.5], ["In", "1h", 0.5, 0.5, 0.5], ["F", "2m", 0.2319, 0, 0.2406], ["F", "2n", 0.2054, 0.5, 0.2135], ["F", "4o", 0.322, 0.2379, 0.685]], "relaxed_in": "r²SCAN", "starting_structure": "a calculated one from the Alexandria database"}, "ground_state": {"method": "r²SCAN", "program": "our DFT code", "energy_above_hull_meV_per_atom": 40, "magnetic_order": "antiferromagnetic"}, "notes_on_the_results": {"notes": ["The remaining notes are on the crystal's structure and ground state.", "The crystal's structure is within 0.1 Å of space group Cmmm.", "Where a spin is spread over several atoms, as here, the gap in r²SCAN was typically about half of HSE06's in our tests."]}, "run_times": {"this_property": ["Our DFT code, r²SCAN single point with Bader charges (24 atoms, 120 k-points, spin-polarised): 52 s on 16 vCPUs (Intel Xeon)."]}}